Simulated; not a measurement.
{"subject": "Diffusion of Sc along the Σ5 (210)[001] symmetric tilt boundary of Rh (fcc)", "series": ["Solutes and the host's own atoms diffusing along the Σ5 (210)[001] symmetric tilt boundary of Rh (fcc), in which the moving element changes", "Diffusion of Sc along grain boundaries of Rh (fcc), in which the boundary changes", "Diffusion of Sc along the Σ5 (210)[001] symmetric tilt boundary of metals, in which the host changes"], "method": "Plane-wave PAW r²SCAN, at a cutoff of 450 eV, with no spin–orbit coupling, zero-point energy, tunnelling or entropy. The periodic cell has 150 sites and one defect, 8.5 Å from its images. Its size is fixed, as are the atoms at its second boundary, 13.1 Å away. The perfect crystal's cell has 108 sites, and meshes that are about as dense. A learned potential proposed the defect's forms and the hops between them, some of several atoms at once, within about 4.5 Å of the boundary. An optimiser of ours then relaxed on r²SCAN's forces the forms that might be lowest, and the forms and saddles of the lowest routes, aiming at 0.03 eV/Å, on 5 k-points and with a Gaussian smearing of 0.25 eV. Those runs had no spin. It passed by those of the host's hops that the potential, corrected by the case's DFT results, put about 0.3 eV or more under their route's top. Hops in which atoms pass from site to site in a ring round the cell were left out. Each relaxed hop was traced from end to end, in steps that move no atom by more than about 1 Å, so a short one may have no points but its ends and its top. No frequencies were calculated. Each energy is a single point on 25 k-points, with a search for lower electronic states, extrapolated from a smearing of 0.15 eV. There the program solves a few k-points and interpolates to the rest, and the search's trials take a coarser mesh. The other methods are such single points on r²SCAN's deciding structures, on 25 k-points, scaled to their own volume of Rh: PBEsol (360 eV, lengths × 0.9943) and RPBE (360 eV, lengths × 1.0142). Lengths, charges and moments are r²SCAN's. A route is a chain of hops that carries Sc on without end, at least partly along the named direction, and its migration barrier is its highest point over that defect's lowest form. A guest and its vacancy or extra atom travel together, within about half the cell's width, so routes on which they part are left out. Each activation energy counts from the lowest state in its own cell, so where the boundary binds the mover it can have a higher one than the crystal and still carry more. An activation energy adds the cost of forming that defect from the lowest state of Sc in the same cell, with the host's atoms taken from or given to the perfect crystal.", "known_errors": "In random cases without a gap, a second search, twice as hard and on another potential, changed the easiest direction's value by 0.03 eV on average (2% of the mean value), and by over 0.1 eV in 4 of 32, and the other direction's by 0.02 eV on average (1% of the mean value), and by over 0.1 eV in 3 of 32. In tests, mostly of metals' grain boundaries, a new search in a cell of about twice the area changed the easiest direction's value by 0.15 eV on average (8% of the mean value), and by over 0.1 eV in 7 of 12, and the other direction's by 0.13 eV on average (6% of the mean value), and by over 0.1 eV in 3 of 11. One ordered boundary or interface at 0 K isn't a real one, which is more disordered and has many routes.", "lab_check": "This sort missed its lab check, of activation energies in metals. Differences between guests in one metal were off by 0.41 eV, or 148% of their measured size. Differences between metals' self-diffusion were off by 0.50 eV, or 54% of their measured size. Most guests' measurements are of the triple product, which includes segregation, and were compared with the route's top over the guest in the perfect crystal. The median of three of our higher-energy boundaries stood for a polycrystal. Each was taken in its easiest direction, though a real polycrystal needs the harder ones too.", "clean_boundary": {"method": "r²SCAN", "crystal": "fcc", "sigma": 5, "disorientation_deg": 36.87, "energy_J_m2": 1.457, "excess_volume_A": 0.38, "work_of_separation_J_m2": 4.15, "roomiest_hole_radius_A": 2.2, "roomiest_hole_radius_in_the_bulk_A": 1.9, "repeat_in_coincidence_cells": 1, "found_by": "A search of 1,798 trials on interatomic potentials, ranked by the learned PET-MAD, varied the grains' slide, the boundary's number of atoms and its repeat, at the crystal's composition. r²SCAN relaxed the lowest candidates, and this is the lowest of those that ended soundly, or the simplest that ties with it."}, "doubts": ["Some of these results are doubtful; see the notes after them."], "in_the_perfect_crystal": [{"defect": "Sc on a site", "searched": {"PET-MAD": {"starts": 5, "forms": 1}, "r²SCAN": {"forms": 1}}, "forms": [{"form": "A", "Sc": {"neighbours_A": {"Rh": [2.71, 2.71, 2.71, 2.71, 2.71, 2.71, 2.71, 2.71, 2.71, 2.71, 2.71, 2.71]}, "next_atom_beyond_those_A": 3.78, "Voronoi_volume_A3": 14.1, "from_the_nearest_Rh_site_A": 0.0, "Bader_charge_e": 1.57}, "over_the_lowest_form_eV": {"r²SCAN": 0.0}}], "lowest_form_over_the_lowest_state_of_Sc_here_eV": {"r²SCAN": 0.0, "PBEsol": 0.0, "RPBE": 0.0}}, {"defect": "Sc in place of Rh, with one Rh vacancy", "searched": {"PET-MAD": {"starts": 20, "forms": 4, "paths": 8}, "r²SCAN": {"forms": 3, "paths": 2}}, "forms": [{"form": "A", "Sc": {"neighbours_A": {"Rh": [2.69, 2.69, 2.69, 2.69, 2.71, 2.71, 2.73, 2.73, 2.73, 2.73, 2.73, 2.78]}, "next_atom_beyond_those_A": 3.75, "Voronoi_volume_A3": 14.2, "from_the_nearest_Rh_site_A": 0.05, "Bader_charge_e": 1.58}, "emptiest_Rh_site_before_it_was_emptied": {"neighbours_A": {"Rh": [2.69, 2.69, 2.69, 2.69, 2.69, 2.69, 2.69, 2.69, 2.69, 2.69, 2.69, 2.69]}, "next_atom_beyond_those_A": 3.8, "Voronoi_volume_A3": 13.7}, "nearest_atom_to_that_site_now_A": 2.59, "Sc_to_that_A": 5.32, "over_the_lowest_form_eV": {"r²SCAN": 0.0}}, {"form": "B", "Sc": {"neighbours_A": {"Rh": [2.65, 2.65, 2.65, 2.65, 2.71, 2.71, 2.79, 2.79, 2.79, 2.79, 2.87]}, "next_atom_beyond_those_A": 3.61, "Voronoi_volume_A3": 15.7, "from_the_nearest_Rh_site_A": 0.19, "Bader_charge_e": 1.59}, "emptiest_Rh_site_before_it_was_emptied": {"neighbours_A": {"Rh": [2.69, 2.69, 2.69, 2.69, 2.69, 2.69, 2.69, 2.69, 2.69, 2.69, 2.69, 2.69]}, "next_atom_beyond_those_A": 3.8, "Voronoi_volume_A3": 13.7}, "nearest_atom_to_that_site_now_A": 2.5, "Sc_to_that_A": 2.5, "over_the_lowest_form_eV": {"r²SCAN": 0.03}}, {"form": "C", "Sc": {"neighbours_A": {"Rh": [2.7, 2.7, 2.71, 2.71, 2.71, 2.71, 2.72, 2.72, 2.72, 2.72, 2.73, 2.73]}, "next_atom_beyond_those_A": 3.78, "Voronoi_volume_A3": 14.1, "from_the_nearest_Rh_site_A": 0.01, "Bader_charge_e": 1.57}, "emptiest_Rh_site_before_it_was_emptied": {"neighbours_A": {"Rh": [2.69, 2.69, 2.69, 2.69, 2.69, 2.69, 2.69, 2.69, 2.69, 2.69, 2.69, 2.69]}, "next_atom_beyond_those_A": 3.8, "Voronoi_volume_A3": 13.7}, "nearest_atom_to_that_site_now_A": 2.63, "Sc_to_that_A": 4.65, "over_the_lowest_form_eV": {"r²SCAN": 0.16}}], "lowest_form_over_the_lowest_state_of_Sc_here_eV": {"r²SCAN": 1.69, "PBEsol": 1.92, "RPBE": 1.58}, "main_hops": [{"hop": 1, "between_forms": ["B", "B"], "atoms_that_move_A": [["Sc", 2.3]], "Sc_at_the_top": {"neighbours_A": {"Rh": [2.47, 2.47, 2.47, 2.47]}, "next_atom_beyond_those_A": 2.96, "Voronoi_volume_A3": 17.5, "Bader_charge_e": 1.59}, "top_over_its_two_ends_eV": {"r²SCAN": [0.71, 0.71]}, "top_over_the_lowest_form_eV": {"r²SCAN": 0.74}}, {"hop": 2, "between_forms": ["B", "C"], "atoms_that_move_A": [["Rh", 2.59]], "Rh_at_the_top": {"neighbours_A": {"Rh": [2.46, 2.46, 2.47, 2.48]}, "next_atom_beyond_those_A": 2.86, "Voronoi_volume_A3": 17.2, "Bader_charge_e": 0.03}, "top_over_its_two_ends_eV": {"r²SCAN": [1.8, 1.66]}, "top_over_the_lowest_form_eV": {"r²SCAN": 1.83}}], "lowest_route_in_any_direction": {"hops_in_a_repeat": 7, "repeat_A": 2.69, "highest_hop": 2, "migration_barrier_eV": {"r²SCAN": 1.83, "PBEsol": 1.93, "RPBE": 1.66}}}, {"defect": "Sc as an interstitial, or on a site beside an interstitial Rh atom", "not_calculated": "The learned potential put this defect's forms, and any routes that it found, over 1 eV above another's."}], "at_the_boundary": [{"defect": "Sc on a site", "searched": {"PET-MAD": {"starts": 27, "forms": 11}, "r²SCAN": {"forms": 1}}, "forms": [{"form": "A", "Sc": {"height_A": 0.04, "neighbours_A": {"Rh": [2.81, 2.81, 2.81, 2.82, 2.83, 2.83, 2.84, 2.85, 2.85, 2.86, 2.86, 2.87]}, "next_atom_beyond_those_A": 3.77, "Voronoi_volume_A3": 16.8, "from_the_nearest_Rh_site_A": 0.02, "Bader_charge_e": 1.63}, "over_the_lowest_form_eV": {"r²SCAN": 0.0}}], "lowest_form_over_the_lowest_state_of_Sc_here_eV": {"r²SCAN": 0.0, "PBEsol": 0.0, "RPBE": 0.0}}, {"defect": "Sc in place of Rh, with one Rh vacancy", "searched": {"PET-MAD": {"starts": 252, "forms": 230, "paths": 1034}, "r²SCAN": {"forms": 26, "paths": 20, "further_tops_looked_at": 19}}, "forms": [{"form": "A", "Sc": {"height_A": 0.04, "neighbours_A": {"Rh": [2.7, 2.71, 2.71]}, "next_atom_beyond_those_A": 3.06, "Voronoi_volume_A3": 19.5, "from_the_nearest_Rh_site_A": 1.18, "Bader_charge_e": 1.69}, "emptiest_Rh_site_before_it_was_emptied": {"height_A": 1.15, "neighbours_A": {"Rh": [2.37, 2.58, 2.58, 2.6, 2.6, 2.65, 2.65, 2.78, 2.78, 2.85]}, "next_atom_beyond_those_A": 3.63, "Voronoi_volume_A3": 14.3}, "nearest_atom_to_that_site_now_A": 1.19, "Sc_to_that_A": 1.19, "over_the_lowest_form_eV": {"r²SCAN": 0.0}}, {"form": "B", "Sc": {"height_A": 1.5, "neighbours_A": {"Rh": [2.65, 2.65, 2.73, 2.73, 2.76, 2.76, 2.97, 2.99, 3.0, 3.0, 3.2]}, "next_atom_beyond_those_A": 3.38, "Voronoi_volume_A3": 17.3, "from_the_nearest_Rh_site_A": 0.38, "Bader_charge_e": 1.63}, "emptiest_Rh_site_before_it_was_emptied": {"height_A": 1.22, "neighbours_A": {"Rh": [2.37, 2.59, 2.59, 2.6, 2.61, 2.64, 2.64, 2.79, 2.83, 2.83]}, "next_atom_beyond_those_A": 3.64, "Voronoi_volume_A3": 14.4}, "nearest_atom_to_that_site_now_A": 2.05, "Sc_to_that_A": 2.45, "over_the_lowest_form_eV": {"r²SCAN": 0.79}}, {"form": "C", "Sc": {"height_A": 1.22, "neighbours_A": {"Rh": [2.61, 2.68, 2.68, 2.78, 2.83, 2.98, 3.03, 3.04, 3.04, 3.3]}, "next_atom_beyond_those_A": 3.33, "Voronoi_volume_A3": 19.1, "from_the_nearest_Rh_site_A": 0.69, "Bader_charge_e": 1.66}, "emptiest_Rh_site_before_it_was_emptied": {"height_A": 0.03, "neighbours_A": {"Rh": [2.76, 2.76, 2.77, 2.77, 2.78, 2.78, 2.79, 2.83, 2.83, 2.85, 2.86, 2.88]}, "next_atom_beyond_those_A": 3.8, "Voronoi_volume_A3": 16.2}, "nearest_atom_to_that_site_now_A": 2.21, "Sc_to_that_A": 2.21, "over_the_lowest_form_eV": {"r²SCAN": 1.32}}, {"form": "D", "Sc": {"height_A": 0.12, "neighbours_A": {"Rh": [2.77, 2.79, 2.81, 2.81, 2.82, 2.83, 2.84, 2.89, 2.91, 2.93, 2.95]}, "next_atom_beyond_those_A": 3.69, "Voronoi_volume_A3": 18.5, "from_the_nearest_Rh_site_A": 0.15, "Bader_charge_e": 1.64}, "emptiest_Rh_site_before_it_was_emptied": {"height_A": 1.87, "neighbours_A": {"Rh": [2.61, 2.64, 2.64, 2.7, 2.71, 2.71, 2.73, 2.74, 2.74, 2.76, 2.76]}, "next_atom_beyond_those_A": 3.66, "Voronoi_volume_A3": 15.0}, "nearest_atom_to_that_site_now_A": 2.59, "Sc_to_that_A": 2.62, "over_the_lowest_form_eV": {"r²SCAN": 1.46}}, {"form": "E", "Sc": {"height_A": 1.16, "neighbours_A": {"Rh": [2.36, 2.62, 2.65, 2.66, 2.67, 2.69, 2.73, 2.77, 2.92, 2.93]}, "next_atom_beyond_those_A": 3.63, "Voronoi_volume_A3": 15.2, "from_the_nearest_Rh_site_A": 0.14, "Bader_charge_e": 1.53}, "emptiest_Rh_site_before_it_was_emptied": {"height_A": 1.22, "neighbours_A": {"Rh": [2.37, 2.59, 2.59, 2.6, 2.61, 2.64, 2.64, 2.79, 2.83, 2.83]}, "next_atom_beyond_those_A": 3.64, "Voronoi_volume_A3": 14.4}, "nearest_atom_to_that_site_now_A": 2.1, "Sc_to_that_A": 4.54, "over_the_lowest_form_eV": {"r²SCAN": 1.52}}, {"form": "F", "Sc": {"height_A": 1.51, "neighbours_A": {"Rh": [2.67, 2.68, 2.7, 2.7, 2.7, 2.82, 2.83, 2.84, 2.96, 2.96, 3.06, 3.27]}, "next_atom_beyond_those_A": 3.59, "Voronoi_volume_A3": 16.3, "from_the_nearest_Rh_site_A": 0.36, "Bader_charge_e": 1.62}, "emptiest_Rh_site_before_it_was_emptied": {"height_A": 1.79, "neighbours_A": {"Rh": [2.6, 2.65, 2.65, 2.71, 2.71, 2.71, 2.73, 2.74, 2.74, 2.77, 2.77]}, "next_atom_beyond_those_A": 3.66, "Voronoi_volume_A3": 15.0}, "nearest_atom_to_that_site_now_A": 2.55, "Sc_to_that_A": 5.03, "over_the_lowest_form_eV": {"r²SCAN": 1.61}}, {"form": "G", "Sc": {"height_A": 0.98, "neighbours_A": {"Rh": [2.41, 2.66, 2.68, 2.72, 2.72, 2.74, 2.77, 2.81, 2.89, 2.99]}, "next_atom_beyond_those_A": 3.51, "Voronoi_volume_A3": 15.8, "from_the_nearest_Rh_site_A": 0.33, "Bader_charge_e": 1.57}, "emptiest_Rh_site_before_it_was_emptied": {"height_A": 1.15, "neighbours_A": {"Rh": [2.37, 2.58, 2.58, 2.6, 2.6, 2.65, 2.65, 2.78, 2.78, 2.85]}, "next_atom_beyond_those_A": 3.63, "Voronoi_volume_A3": 14.3}, "nearest_atom_to_that_site_now_A": 1.99, "Sc_to_that_A": 4.87, "host_atoms_well_off_their_sites": 1, "over_the_lowest_form_eV": {"r²SCAN": 1.61}}], "main_hops": [{"hop": 1, "between_forms": ["C", "D"], "atoms_that_move_A": [["Sc", 2.06]], "Sc_at_the_top": {"height_A": 0.54, "neighbours_A": {"Rh": [2.58, 2.6, 2.68, 2.72, 2.86, 2.89, 3.03, 3.08]}, "next_atom_beyond_those_A": 3.4, "Voronoi_volume_A3": 20.0, "Bader_charge_e": 1.65}, "top_over_its_two_ends_eV": {"r²SCAN": [0.37, 0.24]}, "top_over_the_lowest_form_eV": {"r²SCAN": 1.7}}, {"hop": 2, "between_forms": ["B", "E"], "atoms_that_move_A": [["Rh", 2.7], ["Sc", 2.58]], "Sc_at_the_top": {"height_A": 1.35, "neighbours_A": {"Rh": [2.48, 2.52, 2.54, 2.6, 2.65, 2.65]}, "next_atom_beyond_those_A": 2.97, "Voronoi_volume_A3": 16.4, "Bader_charge_e": 1.55}, "top_over_its_two_ends_eV": {"r²SCAN": [1.27, 0.54]}, "top_over_the_lowest_form_eV": {"r²SCAN": 2.06}}, {"hop": 3, "between_forms": ["one that isn't listed", "one that isn't listed"], "atoms_that_move_A": [["Rh", 2.25]], "Rh_at_the_top": {"height_A": 1.97, "neighbours_A": {"Rh": [2.43, 2.5, 2.5, 2.56, 2.58, 2.82, 2.97, 2.98]}, "next_atom_beyond_those_A": 3.32, "Voronoi_volume_A3": 16.5, "Bader_charge_e": 0.02}, "top_over_the_lowest_form_eV": {"r²SCAN": 2.1}}, {"hop": 4, "between_forms": ["C", "F"], "atoms_that_move_A": [["Rh", 2.59]], "Rh_at_the_top": {"height_A": 0.45, "neighbours_A": {"Rh": [2.51, 2.54, 2.6, 2.76, 2.76, 2.77, 2.9]}, "next_atom_beyond_those_A": 3.25, "Voronoi_volume_A3": 18.7, "Bader_charge_e": -0.03}, "top_over_its_two_ends_eV": {"r²SCAN": [0.78, 0.49]}, "top_over_the_lowest_form_eV": {"r²SCAN": 2.1}}, {"hop": 5, "between_forms": ["one that isn't listed", "one that isn't listed"], "atoms_that_move_A": [["Rh", 2.56], ["Rh", 2.53]], "Rh_at_the_top": {"height_A": 1.19, "neighbours_A": {"Rh": [2.49, 2.51, 2.51, 2.58, 2.63, 2.73, 2.77, 2.95]}, "next_atom_beyond_those_A": 3.27, "Voronoi_volume_A3": 15.9, "Bader_charge_e": 0.0}, "top_over_the_lowest_form_eV": {"r²SCAN": 2.14}}, {"hop": 6, "between_forms": ["G", "A"], "atoms_that_move_A": [["Rh", 2.91], ["Rh", 2.67], ["Sc", 0.98], ["Rh", 0.95]], "Sc_at_the_top": {"height_A": 0.93, "neighbours_A": {"Rh": [2.4, 2.61, 2.67, 2.69, 2.7, 2.82, 2.85, 2.87, 2.9, 2.91]}, "next_atom_beyond_those_A": 3.51, "Voronoi_volume_A3": 15.9, "Bader_charge_e": 1.57}, "top_over_its_two_ends_eV": {"r²SCAN": [0.58, 2.19]}, "top_over_the_lowest_form_eV": {"r²SCAN": 2.19}}], "lowest_route_along_[001]": {"hops_in_a_repeat": 18, "repeat_A": {"[001]": 3.8, "[1-20]": 0.0}, "highest_hop": 5, "migration_barrier_eV": {"r²SCAN": 2.14, "PBEsol": 2.36, "RPBE": 1.96}}, "lowest_route_along_[1-20]": {"hops_in_a_repeat": 16, "repeat_A": {"[001]": 1.9, "[1-20]": 4.25}, "highest_hop": 6, "migration_barrier_eV": {"r²SCAN": 2.19, "PBEsol": 2.36, "RPBE": 2.04}}}, {"defect": "Sc as an interstitial, or on a site beside an interstitial Rh atom", "searched": {"PET-MAD": {"starts": 160, "forms": 45, "paths": 656}, "r²SCAN": {"forms": 12, "paths": 13, "further_tops_looked_at": 4}}, "forms": [{"form": "A", "Sc": {"height_A": 0.04, "neighbours_A": {"Rh": [2.76, 2.78, 2.8, 2.82, 2.83, 2.84, 2.88, 2.89, 2.9, 2.91, 2.98, 3.0, 3.0]}, "next_atom_beyond_those_A": 3.69, "Voronoi_volume_A3": 16.9, "from_the_nearest_Rh_site_A": 0.08, "Bader_charge_e": 1.65}, "Rh_atom_farthest_off_a_site": {"height_A": 0.1, "neighbours_A": {"Rh": [2.37, 2.4, 2.48, 2.5, 2.5, 2.52, 2.55, 2.72], "Sc": [2.78]}, "next_atom_beyond_those_A": 3.01, "Voronoi_volume_A3": 12.6, "from_the_nearest_Rh_site_A": 2.09}, "Sc_to_that_A": 2.78, "host_atoms_well_off_their_sites": 1, "over_the_lowest_form_eV": {"r²SCAN": 0.0}}, {"form": "B", "Sc": {"height_A": 0.04, "neighbours_A": {"Rh": [2.63, 2.74, 2.77, 2.8, 2.8, 2.8, 2.81, 2.94, 2.95, 2.97, 2.97, 3.01, 3.01]}, "next_atom_beyond_those_A": 3.78, "Voronoi_volume_A3": 16.3, "from_the_nearest_Rh_site_A": 0.15, "Bader_charge_e": 1.63}, "Rh_atom_farthest_off_a_site": {"height_A": 0.05, "neighbours_A": {"Rh": [2.36, 2.37, 2.5, 2.5, 2.51, 2.51, 2.68, 2.68], "Sc": [2.63]}, "next_atom_beyond_those_A": 3.18, "Voronoi_volume_A3": 12.7, "from_the_nearest_Rh_site_A": 2.05}, "Sc_to_that_A": 2.63, "host_atoms_well_off_their_sites": 1, "over_the_lowest_form_eV": {"r²SCAN": 0.04}}, {"form": "C", "Sc": {"height_A": 1.14, "neighbours_A": {"Rh": [2.46, 2.51, 2.53, 2.53, 2.73, 2.73, 2.77, 2.8, 2.9, 3.09]}, "next_atom_beyond_those_A": 3.24, "Voronoi_volume_A3": 15.0, "from_the_nearest_Rh_site_A": 0.4, "Bader_charge_e": 1.54}, "Rh_atom_farthest_off_a_site": {"height_A": 0.15, "neighbours_A": {"Rh": [2.35, 2.4, 2.49, 2.55, 2.56, 2.57, 2.75, 2.78, 2.92], "Sc": [2.53]}, "next_atom_beyond_those_A": 3.35, "Voronoi_volume_A3": 12.9, "from_the_nearest_Rh_site_A": 2.02}, "Sc_to_that_A": 2.53, "host_atoms_well_off_their_sites": 1, "over_the_lowest_form_eV": {"r²SCAN": 0.55}}, {"form": "D", "Sc": {"height_A": 1.08, "neighbours_A": {"Rh": [2.46, 2.51, 2.53, 2.55, 2.7, 2.72, 2.76, 2.83, 2.86, 3.05]}, "next_atom_beyond_those_A": 3.17, "Voronoi_volume_A3": 14.9, "from_the_nearest_Rh_site_A": 0.36, "Bader_charge_e": 1.54}, "Rh_atom_farthest_off_a_site": {"height_A": 0.04, "neighbours_A": {"Rh": [2.35, 2.4, 2.49, 2.53, 2.54, 2.57, 2.73, 2.77], "Sc": [2.53]}, "next_atom_beyond_those_A": 2.99, "Voronoi_volume_A3": 12.8, "from_the_nearest_Rh_site_A": 2.01}, "Sc_to_that_A": 2.53, "host_atoms_well_off_their_sites": 1, "over_the_lowest_form_eV": {"r²SCAN": 0.64}}, {"form": "E", "Sc": {"height_A": 0.13, "neighbours_A": {"Rh": [2.35, 2.41, 2.51, 2.51, 2.55, 2.55, 2.58, 2.79, 2.79, 2.97]}, "next_atom_beyond_those_A": 3.24, "Voronoi_volume_A3": 12.9, "from_the_nearest_Rh_site_A": 2.04, "Bader_charge_e": 1.43}, "over_the_lowest_form_eV": {"r²SCAN": 1.15}}, {"form": "F", "Sc": {"height_A": 1.26, "neighbours_A": {"Rh": [2.46, 2.57, 2.61, 2.61, 2.68, 2.72, 2.8, 2.86, 3.01]}, "next_atom_beyond_those_A": 3.26, "Voronoi_volume_A3": 15.9, "from_the_nearest_Rh_site_A": 0.67, "Bader_charge_e": 1.56}, "Rh_atom_farthest_off_a_site": {"height_A": 0.04, "neighbours_A": {"Rh": [2.34, 2.42, 2.49, 2.52, 2.55, 2.57, 2.69, 2.8], "Sc": [2.61]}, "next_atom_beyond_those_A": 3.1, "Voronoi_volume_A3": 13.0, "from_the_nearest_Rh_site_A": 2.05}, "Sc_to_that_A": 2.61, "host_atoms_well_off_their_sites": 2, "over_the_lowest_form_eV": {"r²SCAN": 1.33}}], "main_hops": [{"hop": 1, "between_forms": ["E", "C"], "atoms_that_move_A": [["Rh", 2.05], ["Sc", 1.91]], "Sc_at_the_top": {"height_A": 0.46, "neighbours_A": {"Rh": [2.35, 2.51, 2.52, 2.56, 2.6, 2.64, 2.65, 2.82, 2.84]}, "next_atom_beyond_those_A": 3.14, "Voronoi_volume_A3": 14.0, "Bader_charge_e": 1.48}, "top_over_its_two_ends_eV": {"r²SCAN": [0.27, 0.86]}, "top_over_the_lowest_form_eV": {"r²SCAN": 1.41}}, {"hop": 2, "between_forms": ["F", "D"], "atoms_that_move_A": [["Rh", 2.38], ["Rh", 2.17], ["Rh", 1.58], ["Sc", 0.89]], "Sc_at_the_top": {"height_A": 1.48, "neighbours_A": {"Rh": [2.44, 2.46, 2.55, 2.65, 2.69, 2.75, 2.82, 2.87, 2.97]}, "next_atom_beyond_those_A": 3.19, "Voronoi_volume_A3": 15.8, "Bader_charge_e": 1.54}, "top_over_its_two_ends_eV": {"r²SCAN": [0.25, 0.94]}, "top_over_the_lowest_form_eV": {"r²SCAN": 1.58}}, {"hop": 3, "between_forms": ["A", "E"], "atoms_that_move_A": [["Rh", 2.57], ["Sc", 2.32]], "Sc_at_the_top": {"height_A": 0.06, "neighbours_A": {"Rh": [2.41, 2.42, 2.42, 2.57, 2.58, 2.81, 2.82, 2.83, 2.83]}, "next_atom_beyond_those_A": 3.29, "Voronoi_volume_A3": 14.7, "Bader_charge_e": 1.5}, "top_over_its_two_ends_eV": {"r²SCAN": [1.79, 0.65]}, "top_over_the_lowest_form_eV": {"r²SCAN": 1.79}}, {"hop": 4, "between_forms": ["A", "E"], "atoms_that_move_A": [["Rh", 2.68], ["Sc", 2.68]], "Sc_at_the_top": {"height_A": 0.04, "neighbours_A": {"Rh": [2.39, 2.39, 2.39, 2.57, 2.59, 2.73, 2.86, 2.87]}, "next_atom_beyond_those_A": 3.21, "Voronoi_volume_A3": 15.1, "Bader_charge_e": 1.47}, "top_over_its_two_ends_eV": {"r²SCAN": [1.82, 0.68]}, "top_over_the_lowest_form_eV": {"r²SCAN": 1.82}}], "lowest_route_along_[001]": {"hops_in_a_repeat": 12, "repeat_A": {"[001]": 3.8, "[1-20]": 0.0}, "highest_hop": 2, "migration_barrier_eV": {"r²SCAN": 1.58, "PBEsol": 1.68, "RPBE": 1.5}}, "lowest_route_along_[1-20]": {"hops_in_a_repeat": 2, "repeat_A": {"[001]": 1.9, "[1-20]": 4.25}, "highest_hop": 4, "migration_barrier_eV": {"r²SCAN": 1.82, "PBEsol": 1.96, "RPBE": 1.76}}}], "result": {"in the perfect crystal": {"carried_in_r²SCAN_by": "Sc in place of Rh, with one Rh vacancy", "activation_energy_eV": {"r²SCAN": 3.51, "PBEsol": 3.85, "RPBE": 3.25}}, "along [001]": {"carried_in_r²SCAN_by": "Sc in place of Rh, with one Rh vacancy", "activation_energy_eV": {"r²SCAN": 2.36, "PBEsol": 2.59, "RPBE": 2.16}}, "along [1-20]": {"carried_in_r²SCAN_by": "Sc in place of Rh, with one Rh vacancy", "activation_energy_eV": {"r²SCAN": 2.41, "PBEsol": 2.6, "RPBE": 2.24}}, "segregation_energy_eV_negative_if_bound": {"r²SCAN": -0.54, "PBEsol": -0.63, "RPBE": -0.56}, "easiest_top_over_the_lowest_state_in_the_perfect_crystal_eV": {"r²SCAN": 1.82, "PBEsol": 1.96, "RPBE": 1.6}, "easiest_direction_less_the_perfect_crystal_eV": {"r²SCAN": -1.15, "PBEsol": -1.26, "RPBE": -1.08}, "agreement": "The methods agree on the sign. In r²SCAN, PBEsol and RPBE the activation energy is lower along the boundary. They span 0.18 eV, or 14% of the largest.", "with_the_segregation_energy_counted": {"about": "That difference plus the segregation energy is the change in the activation energy of the flux of Sc, while it's dilute and in equilibrium with the perfect crystal. A strongly bound one soon fills its sites, and then gains less.", "easiest_direction_less_the_perfect_crystal_eV": {"r²SCAN": -1.69, "PBEsol": -1.89, "RPBE": -1.64}, "agreement": "The methods agree on the sign. In r²SCAN, PBEsol and RPBE that flux has a lower activation energy along the boundary. They span 0.25 eV, or 13% of the largest."}, "log10_rates": {"about": "The common logarithm of (kT/h) exp(−E/kT), per second, with that activation energy as E. The prefactor is assumed, and entropies and correlation are left out, so it may be off by a few powers of ten.", "at_100_C": {"easiest direction": {"r²SCAN": -19.0, "PBEsol": -22.1, "RPBE": -16.3, "spread": 5.8}, "perfect crystal": {"r²SCAN": -34.5, "PBEsol": -39.1, "RPBE": -31.0, "spread": 8.1}}, "at_400_C": {"easiest direction": {"r²SCAN": -4.5, "PBEsol": -6.2, "RPBE": -3.0, "spread": 3.2}, "perfect crystal": {"r²SCAN": -13.1, "PBEsol": -15.7, "RPBE": -11.2, "spread": 4.5}}}}, "structures": {"of": "Sc in place of Rh, with one Rh vacancy, at the boundary, relaxed in r²SCAN", "cell_A": [[9.5016, -4.2492, 0.0], [0.0, 8.4984, 0.0], [0.0, 0.0, 26.248]], "boundary_at_z_A": 13.12, "symbols": "Rh Rh Rh Rh Rh Rh Rh Rh Rh Rh Rh Rh Rh Rh Rh Rh Rh Rh Rh Rh Rh Rh Rh Rh Rh Rh Rh Rh Rh Rh Rh Rh Rh Rh Rh Rh Rh Rh Rh Rh Rh Rh Rh Rh Rh Rh Rh Rh Rh Rh Rh Rh Rh Rh Rh Rh Rh Rh Rh Rh Rh Rh Rh Rh Rh Rh Rh Rh Rh Rh Rh Rh Rh Rh Rh Rh Rh Rh Rh Rh Rh Rh Rh Rh Rh Rh Rh Rh Rh Rh Rh Rh Rh Rh Rh Rh Rh Rh Rh Rh Rh Rh Rh Rh Rh Rh Rh Rh Rh Rh Rh Rh Rh Rh Rh Rh Rh Rh Rh Rh Rh Rh Rh Rh Rh Rh Rh Rh Rh Rh Rh Rh Rh Rh Rh Rh Rh Rh Rh Rh Rh Rh Rh Rh Rh Rh Rh Rh Sc", "lowest_form_A": [[0.95, 2.61, 1.15], [2.85, 0.88, 1.79], [2.85, 0.83, 24.38], [0.95, 2.54, 25.02], [0.95, 0.02, 26.21], [4.75, 2.61, 1.15], [6.65, 0.88, 1.79], [6.65, 0.83, 24.38], [4.75, 2.54, 25.02], [4.75, 0.02, 26.21], [2.85, 6.86, 1.15], [4.75, 5.13, 1.79], [4.75, 5.08, 24.38], [2.85, 6.79, 25.02], [2.85, 4.27, 26.21], [8.55, 2.61, 1.15], [10.45, 0.88, 1.79], [10.45, 0.83, 24.38], [8.55, 2.54, 25.02], [8.55, 0.02, 26.21], [6.65, 6.86, 1.15], [8.55, 5.13, 1.79], [8.55, 5.08, 24.38], [6.65, 6.79, 25.02], [6.65, 4.27, 26.21], [-0.95, 3.43, 2.71], [0.95, 1.71, 3.59], [2.85, 0.03, 4.39], [-0.95, 2.57, 5.27], [0.95, 0.88, 6.15], [0.95, 3.43, 6.96], [2.84, 1.74, 7.84], [0.95, 0.05, 8.72], [0.95, 2.58, 9.58], [2.79, 0.89, 10.46], [-0.93, 3.41, 11.31], [0.95, 4.39, 13.08], [-0.93, 3.38, 14.85], [2.78, 0.86, 15.7], [0.95, 2.55, 16.58], [-0.94, 4.23, 17.46], [2.84, 1.69, 18.33], [0.95, 3.38, 19.2], [0.95, 0.83, 20.01], [-0.95, 2.52, 20.9], [0.95, 4.22, 21.75], [0.95, 1.66, 22.57], [-0.95, 3.38, 23.46], [2.85, 3.43, 2.71], [4.75, 1.71, 3.59], [6.65, 0.03, 4.39], [2.85, 2.57, 5.27], [4.75, 0.88, 6.14], [4.76, 3.44, 6.94], [6.66, 1.74, 7.81], [4.74, 0.04, 8.67], [4.74, 2.59, 9.48], [6.64, 0.88, 10.35], [2.84, 3.41, 11.31], [4.75, 1.7, 11.9], [4.78, 4.24, 13.09], [4.74, 1.66, 14.27], [2.83, 3.38, 14.85], [6.64, 0.84, 15.82], [4.74, 2.55, 16.68], [2.84, 4.23, 17.46], [6.66, 1.7, 18.36], [4.76, 3.39, 19.22], [4.75, 0.83, 20.02], [2.85, 2.52, 20.9], [4.75, 4.22, 21.77], [4.75, 1.66, 22.58], [2.85, 3.38, 23.46], [0.95, 7.68, 2.7], [2.85, 5.96, 3.59], [4.75, 4.28, 4.39], [0.95, 6.82, 5.26], [2.85, 5.12, 6.15], [2.85, 7.69, 6.93], [4.75, 5.99, 7.81], [2.84, 4.27, 8.7], [2.84, 6.86, 9.48], [4.76, 5.12, 10.35], [0.95, 7.7, 11.3], [2.88, 5.95, 11.89], [2.98, 8.39, 13.09], [2.88, 5.92, 14.27], [0.95, 7.67, 14.86], [4.76, 5.09, 15.82], [2.84, 6.82, 16.68], [0.95, 8.51, 17.44], [4.75, 5.95, 18.36], [2.85, 7.64, 19.23], [2.85, 5.07, 20.01], [0.95, 6.77, 20.9], [2.85, 8.47, 21.78], [2.85, 5.9, 22.57], [0.95, 7.63, 23.46], [6.65, 3.43, 2.7], [8.55, 1.71, 3.59], [10.45, 0.02, 4.41], [6.65, 2.57, 5.26], [8.55, 0.87, 6.15], [8.56, 3.44, 6.93], [10.45, 1.74, 7.82], [8.56, 0.02, 8.7], [8.56, 2.61, 9.48], [10.45, 0.86, 10.39], [6.64, 3.42, 11.23], [8.52, 1.7, 11.89], [8.42, 4.14, 13.09], [8.52, 1.67, 14.27], [6.64, 3.39, 14.94], [10.45, 0.83, 15.78], [8.56, 2.57, 16.68], [6.66, 4.25, 17.49], [10.45, 1.7, 18.35], [8.56, 3.39, 19.23], [8.55, 0.82, 20.01], [6.65, 2.52, 20.91], [8.55, 4.22, 21.78], [8.55, 1.65, 22.57], [6.65, 3.38, 23.47], [4.75, 7.68, 2.7], [6.65, 5.96, 3.59], [8.55, 4.28, 4.39], [4.75, 6.82, 5.26], [6.66, 5.13, 6.14], [6.64, 7.69, 6.94], [8.56, 5.98, 7.84], [6.66, 4.29, 8.67], [6.66, 6.84, 9.48], [8.62, 5.14, 10.46], [4.76, 7.67, 11.23], [6.66, 5.95, 11.9], [6.63, 8.49, 13.09], [6.66, 5.91, 14.27], [4.77, 7.64, 14.94], [8.62, 5.1, 15.7], [6.66, 6.8, 16.68], [4.74, 8.5, 17.49], [8.56, 5.94, 18.33], [6.64, 7.64, 19.22], [6.66, 5.08, 20.02], [4.75, 6.77, 20.91], [6.65, 8.47, 21.77], [6.65, 5.91, 22.58], [4.75, 7.63, 23.47], [0.95, 1.69, 13.09]], "top_of_the_easiest_route_A": [[0.95, 2.61, 1.15], [2.85, 0.88, 1.79], [2.85, 0.83, 24.38], [0.95, 2.54, 25.02], [0.95, 0.02, 26.21], [4.75, 2.61, 1.15], [6.65, 0.88, 1.79], [6.65, 0.83, 24.38], [4.75, 2.54, 25.02], [4.75, 0.02, 26.21], [2.85, 6.86, 1.15], [4.75, 5.13, 1.79], [4.75, 5.08, 24.38], [2.85, 6.79, 25.02], [2.85, 4.27, 26.21], [8.55, 2.61, 1.15], [10.45, 0.88, 1.79], [10.45, 0.83, 24.38], [8.55, 2.54, 25.02], [8.55, 0.02, 26.21], [6.65, 6.86, 1.15], [8.55, 5.13, 1.79], [8.55, 5.08, 24.38], [6.65, 6.79, 25.02], [6.65, 4.27, 26.21], [-0.95, 3.42, 2.7], [0.96, 1.7, 3.59], [2.86, 0.01, 4.39], [-0.95, 2.56, 5.25], [0.95, 0.85, 6.14], [0.95, 3.41, 6.92], [2.85, 1.71, 7.81], [0.94, -0.01, 8.67], [0.93, 2.58, 9.49], [2.77, 0.87, 10.32], [-0.98, 3.39, 11.23], [0.91, 1.67, 11.9], [0.91, 1.72, 14.3], [-0.94, 3.41, 15.0], [2.88, 0.89, 15.77], [0.96, 2.61, 16.7], [-0.97, 4.28, 17.5], [2.85, 1.72, 18.35], [0.94, 3.42, 19.24], [0.95, 0.85, 20.02], [-0.95, 2.54, 20.91], [0.95, 4.23, 21.79], [0.95, 1.66, 22.58], [-0.95, 3.39, 23.47], [2.85, 3.42, 2.7], [4.75, 1.7, 3.58], [6.65, 0.01, 4.38], [2.85, 2.55, 5.26], [4.75, 0.86, 6.14], [4.75, 3.4, 6.94], [6.66, 1.71, 7.8], [4.76, -0.01, 8.73], [4.77, 2.49, 9.54], [6.74, 0.88, 10.29], [2.86, 3.39, 11.24], [4.7, 4.32, 13.07], [4.76, 1.72, 13.95], [2.87, 3.41, 14.88], [6.61, 0.88, 15.77], [4.76, 2.57, 16.65], [2.86, 4.27, 17.47], [6.64, 1.72, 18.35], [4.74, 3.4, 19.23], [4.74, 0.84, 20.02], [2.85, 2.54, 20.91], [4.75, 4.23, 21.77], [4.75, 1.66, 22.58], [2.85, 3.38, 23.47], [0.95, 7.67, 2.7], [2.86, 5.95, 3.58], [4.75, 4.26, 4.4], [0.96, 6.81, 5.25], [2.86, 5.1, 6.14], [2.86, 7.66, 6.96], [4.76, 5.96, 7.81], [2.84, 4.23, 8.68], [2.86, 6.8, 9.51], [4.74, 5.0, 10.29], [1.03, 7.57, 11.32], [3.75, 6.61, 11.93], [2.68, 8.63, 13.23], [2.85, 6.0, 14.17], [0.91, 7.64, 14.93], [4.74, 5.12, 15.76], [2.86, 6.83, 16.64], [0.96, 8.52, 17.48], [4.74, 5.97, 18.34], [2.85, 7.66, 19.23], [2.85, 5.09, 20.02], [0.95, 6.79, 20.91], [2.85, 8.48, 21.78], [2.85, 5.91, 22.58], [0.95, 7.63, 23.47], [6.65, 3.43, 2.69], [8.55, 1.7, 3.58], [10.46, 0.01, 4.38], [6.65, 2.55, 5.25], [8.56, 0.86, 6.12], [8.56, 3.41, 6.92], [10.46, 1.72, 7.78], [8.57, 0.01, 8.64], [8.58, 2.58, 9.46], [10.49, 0.85, 10.38], [6.61, 3.41, 11.3], [8.54, 1.72, 11.89], [8.54, 4.27, 13.1], [8.53, 1.72, 14.28], [6.6, 3.43, 14.85], [10.46, 0.88, 15.8], [8.54, 2.59, 16.7], [6.63, 4.26, 17.47], [10.45, 1.73, 18.37], [8.55, 3.41, 19.23], [8.54, 0.85, 20.03], [6.65, 2.54, 20.91], [8.55, 4.24, 21.78], [8.55, 1.67, 22.58], [6.65, 3.38, 23.47], [4.75, 7.67, 2.7], [6.65, 5.95, 3.58], [8.55, 4.26, 4.38], [4.75, 6.81, 5.26], [6.65, 5.1, 6.14], [6.65, 7.67, 6.92], [8.55, 5.96, 7.8], [6.66, 4.24, 8.68], [6.66, 6.81, 9.44], [8.52, 5.09, 10.41], [4.78, 8.89, 11.7], [6.46, 6.05, 11.86], [6.86, 8.51, 13.18], [6.69, 5.96, 14.24], [4.78, 7.71, 14.84], [8.53, 5.11, 15.82], [6.62, 6.84, 16.7], [4.74, 8.52, 17.47], [8.54, 5.97, 18.36], [6.65, 7.66, 19.24], [6.64, 5.09, 20.02], [4.75, 6.79, 20.9], [6.65, 8.48, 21.78], [6.65, 5.91, 22.58], [4.75, 7.63, 23.47], [1.03, 4.35, 13.03]]}, "notes_on_the_results": {"doubts": ["For Sc in place of Rh, with one Rh vacancy, at the boundary: in this narrow cell it can travel through its periodic image, by a closed row of displaced atoms or by leaving a part of itself behind, which is no lone defect's route. Such forms, and the hops whose proposed paths do so, were set aside. ", "For Sc in place of Rh, with one Rh vacancy, at the boundary: its highest hop along [1-20] moves 4 atoms at once, by 7.5 Å in all, in a cell only 8.5 Å wide, so its barrier may depend on that width.", "For Sc as an interstitial, or on a site beside an interstitial Rh atom, at the boundary: its highest hop along [001] moves 4 atoms at once, by 7.0 Å in all, in a cell only 8.5 Å wide, so its barrier may depend on that width."]}, "run_times": ["search for forms and paths on the learned potential PET-MAD, 38 runs (107 to 151 atoms): 2 to 2,622 s each on 8 vCPUs (AMD EPYC, Intel Xeon).", "search for forms and paths on the learned potential PET-MAD, 3 runs (149 to 151 atoms): 1,326 to 3,183 s each on 16 vCPUs (AMD EPYC, Intel Xeon).", "force constants on the learned potential PET-MAD, from which DFT's optimiser starts, 27 runs (149 to 151 atoms): 47 to 285 s each on 8 vCPUs (AMD EPYC, Intel Xeon).", "r²SCAN relaxations of forms, paths and saddles in the DFT code, 35 runs (149 to 151 atoms): 12 to 128 s each on one H100.", "r²SCAN single point, with a search for lower electronic states, in the DFT code, 30 runs (107 to 151 atoms): 34 to 101 s each on one H100.", "PBEsol stresses of the perfect crystal, for its lattice, in the DFT code (1 atoms): 6 s on 16 vCPUs (AMD EPYC).", "PBEsol single point, with a search for lower electronic states, in the DFT code, 10 runs (149 to 151 atoms): 27 to 33 s each on one H100.", "RPBE stresses of the perfect crystal, for its lattice, in the DFT code (1 atoms): 5 s on 16 vCPUs (AMD EPYC).", "RPBE single point, with a search for lower electronic states, in the DFT code, 10 runs (149 to 151 atoms): 28 to 33 s each on one H100.", "r²SCAN single point, with a search for lower electronic states, in the DFT code, 2 runs (108 to 150 atoms): 39 to 61 s each on one H200.", "PBEsol single point, with a search for lower electronic states, in the DFT code (150 atoms): 33 s on one H200.", "RPBE single point, with a search for lower electronic states, in the DFT code (150 atoms): 27 s on one H200.", "r²SCAN relaxations of forms, paths and saddles in the DFT code, 6 runs (107 to 108 atoms): 314 to 576 s each on 8 vCPUs (AMD EPYC 9755).", "PBEsol single point, with a search for lower electronic states, in the DFT code, 5 runs (107 to 108 atoms): 139 to 831 s each on 8 vCPUs (AMD EPYC, AMD EPYC 9755).", "RPBE single point, with a search for lower electronic states, in the DFT code, 5 runs (107 to 108 atoms): 259 to 467 s each on 8 vCPUs (AMD EPYC, AMD EPYC 9755)."]}